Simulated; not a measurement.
{"series": "Y on Li's site in different crystals", "what_changes": "the host, in order of its band gap", "about": "These values are gathered from the members' own records, and the series may have further members that aren't given here. A pair of members is compared in the methods that have both. The methods disagree on it if two put it in opposite orders, each by more than any stated margin, and it's otherwise too close to tell if one is within that margin. Signs are counted likewise. A percentage is null where the mean size is within the margin. Agreement between methods doesn't show that they're right.", "quantities": [{"quantity": "formation energy from the elements at 0 K, with the Fermi level in mid-gap, in eV", "methods_and_checks": ["The guest comes from its element at 0 K, and any atom that it replaces returns to its own, so no compound limits their chemical potentials. The Fermi level is in the middle of HSE06's gap, and each method has its own lowest charge there. The elements have r²SCAN's structures and magnetic orders in each method, but for weak moments and moves worth under 0.05 eV, and any change that r²SCAN found in a larger supercell is added in each. Unless it's noted otherwise, the r²SCAN and rev-vdW-DF2 values are VASP's, shifted by our DFT code's difference from it on single points in r²SCAN. The HSE06 value comes from the same code and supercells as its levels, with no dispersion forces. The rev-vdW-DF2 value comes from single points in VASP on r²SCAN's structures and spins, at each charge within 0.5 eV of the lowest in r²SCAN. HSE06's and rev-vdW-DF2's formation energies haven't been checked against measurements."], "members": [{"member": "LiNbO3 (R3c)", "note": "HSE06's value rests on elemental Y, and a hybrid is poorly suited to a metal with partly filled d bands. The shift of VASP's values is 0.23 eV downwards.", "r²SCAN": -4.82, "HSE06": -4.86, "rev-vdW-DF2": -4.47}, {"member": "LiTaO3 (R3c)", "note": "HSE06's value rests on elemental Y, and a hybrid is poorly suited to a metal with partly filled d bands.", "r²SCAN": -4.22, "HSE06": -4.31, "rev-vdW-DF2": -3.9}], "agreement": {"margin": 0.1, "all methods": {"on_each_member's_sign": {"agree": 2, "disagree": 0}, "on_each_pair's_order": {"agree": 1, "disagree": 0}}, "HSE06 against r²SCAN": {"on_each_member's_sign": {"agree": 2, "disagree": 0}, "on_each_pair's_order": {"agree": 1, "disagree": 0}, "mean_difference": -0.065, "mean_absolute_difference_as_percent_of_the_mean_size": 1.4, "mean_absolute_difference_in_changes_between_members_as_percent_of_their_mean_size": 8.3}, "rev-vdW-DF2 against r²SCAN": {"on_each_member's_sign": {"agree": 2, "disagree": 0}, "on_each_pair's_order": {"agree": 1, "disagree": 0}, "mean_difference": 0.335, "mean_absolute_difference_as_percent_of_the_mean_size": 7.4, "mean_absolute_difference_in_changes_between_members_as_percent_of_their_mean_size": 5.0}}}]}